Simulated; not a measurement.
{"formula": "RbHg2AlSe4", "space_group": "I222", "property": "band gap", "method": {"name": "HSE06, without phonons or spin–orbit coupling, but for the values that name the coupling", "program": "dft", "known_error": "In our tests on 150 semiconductors to which it gave 1 to 4 eV, HSE06 missed the measured gap by 0.3 eV on average, and was up to about 1 eV too narrow in ionic ones."}, "notes": ["The change that spin–orbit coupling makes to the gap is from HSE06 made self-consistent with it.", "Coordinates of k are in the reciprocal axes of the conventional cell."], "structure": {"cell": {"a": 6.712, "b": 8.061, "c": 8.749}, "sites": [["Rb", "2a", 0, 0, 0], ["Hg", "4j", 0, 0.5, 0.1783], ["Al", "2c", 0, 0, 0.5], ["Se", "8k", 0.2011, 0.1807, 0.3454]], "relaxed_in": "r²SCAN+rVV10", "starting_structure": "a calculated one from the Alexandria database"}, "values": {"band_gap_eV": 2.05, "gap_type": "indirect", "valence_top_at": "zone-boundary point k = (0, 0, 1)", "conduction_bottom_at": "Γ", "least_direct_gap_eV": 2.27, "least_direct_gap_at": "Γ", "band_gap_with_spin_orbit_eV": 2.03, "least_direct_gap_with_spin_orbit_eV": 2.19}, "ground_state": {"method": "r²SCAN+rVV10", "program": "dft", "energy_above_hull_meV_per_atom": 23, "band_gap_eV": 1.45, "band_gap_with_spin_orbit_eV": 1.43, "magnetic_order": "none"}, "run_times": {"this_property": ["HSE06 single point with band energies (8 atoms, 4×4×4 k-mesh, bands at 1 k-point): 19 s on 16 vCPUs (Intel Xeon).", "HSE06 single point (8 atoms, 16 k-points): 16 s on 16 vCPUs (Intel Xeon).", "HSE06+SOC single point (8 atoms, 16 k-points): 2.6 min on 16 vCPUs (Intel Xeon).", "Together these used 51 vCPU-minutes."]}}